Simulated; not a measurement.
{"formula": "La2BiH3", "space_group": "C2/m", "property": "Bader charges", "method": {"name": "r²SCAN, with Bader's analysis of the density", "program": "our DFT code", "known_error": "In our tests on over 100 crystals, our DFT code's and VASP's mean charges of an element differed by 0.01 e in the median, and by about 0.3 e at most, in perchlorates, where our DFT code's match a calculation with all the electrons."}, "notes": ["Sites are numbered by element in the order of the structure's list, and are given only where an element's atoms differ by 0.05 e or more.", "A Bader charge is not an oxidation state: in a salt it's usually smaller, and in an alloy it also counts how the atoms share the space.", "Our own script averages the atoms' charges, and gives any maximum of the density on a bond between two like atoms of a non-metal or metalloid to those atoms.", "The values leave out spin–orbit coupling.", "The remaining notes are on the crystal's structure and ground state.", "The ground state's two gaps alone don't show whether spin–orbit coupling has inverted the bands.", "Without spin–orbit coupling, the gap in r²SCAN of a compound of Pb, Bi or Po can be far wider than the real one, as it is in PbTe and Bi₂Te₃.", "With spin–orbit coupling a gap in r²SCAN is usually too narrow, unless the bands are inverted, so it needn't be nearer the real one than the gap without."], "values": {"mean_charges_e": {"La": 1.69, "Bi": -1.43, "H": -0.65}, "charges_of_unlike_sites_e": {"La1": 1.66, "La2": 1.72}, "mean_basin_volumes_Å3": {"La": 22.5, "Bi": 42.7, "H": 9.5}}, "structure": {"cell": {"a": 16.049, "b": 4.196, "c": 7.603, "beta": 114.85}, "sites": [["La", "4i", 0.0275, 0, 0.2656], ["La", "4i", 0.298, 0, 0.3173], ["Bi", "4i", 0.3666, 0, 0.9511], ["H", "4i", 0.0946, 0, 0.6198], ["H", "4i", 0.1921, 0, 0.4752], ["H", "4i", 0.4382, 0, 0.5873]], "relaxed_in": "r²SCAN", "starting_structure": "a calculated one from the Alexandria database"}, "ground_state": {"method": "r²SCAN", "program": "our DFT code", "energy_above_hull_meV_per_atom": 11, "magnetic_order": "none"}, "run_times": {"this_property": ["Our DFT code, r²SCAN single point with Bader charges (12 atoms, 200 k-points): 49 s on 4 vCPUs (Intel Xeon)."]}}